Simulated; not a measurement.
{"formula": "Sr2Ca2Sb2O", "space_group": "I4/mmm", "property": "Mössbauer parameters", "of": {"nucleus": "121Sb"}, "method": {"name": "r²SCAN+rVV10", "program": "dft", "known_error": "In our tests its isomer shifts missed 16 measured ones by 0.5 mm/s on average, and its quadrupole couplings missed 83 measured ones of various elements, three of them Sb's, by 10% in the median."}, "notes": ["The parameters are for atoms at rest. Velocities are for the γ ray of 37.13 keV. The coupling is eQVzz, for the ground level's tabulated quadrupole moment Q of −543 mb (Stone, IAEA, INDC(NDS)-0833, 2021).", "The isomer shift is against InSb, from the density at the nucleus by a straight line that is fitted to the measured shifts of 16 sites. In our tests that line put InSb itself at +0.47 mm/s, and not at zero. How well it ranks similar crystals hasn't been tested.", "Spin–orbit coupling is left out, which can move the gradients at and beside Sb. In our tests it moved some heavy elements' by next to nothing, and Bi's in Bi₂Se₃ by over half.", "The remaining notes are on the crystal's structure and ground state.", "Without spin–orbit coupling, a narrow gap in r²SCAN+rVV10 of a compound of Sb, Te, Hg or Tl can be too wide as well as too narrow.", "With spin–orbit coupling a gap in r²SCAN+rVV10 is usually too narrow, so it needn't be nearer the real one than the gap without."], "values": {"sites": {"Sb": {"isomer_shift_mm_per_s": 1.79, "quadrupole_coupling_mm_per_s": -0.15, "Vzz_1e21_V_per_m2": 0.35, "asymmetry": 0, "Vzz_axis": "along c (towards a neighbouring Sr)"}}}, "structure": {"cell": {"a": 4.767, "c": 16.871}, "sites": [["Sr", "4e", 0, 0, 0.1654], ["Ca", "4c", 0, 0.5, 0], ["Sb", "4e", 0, 0, 0.3664], ["O", "2a", 0, 0, 0]], "relaxed_in": "r²SCAN+rVV10", "starting_structure": "a calculated one, made by putting other elements into a structure from the Materials Project or the Crystallography Open Database and relaxing it with the learned potential PET-OMat"}, "ground_state": {"method": "r²SCAN+rVV10", "program": "dft", "energy_above_hull_meV_per_atom": 0, "magnetic_order": "none"}, "notes_on_the_results": {"notes": ["By Löwdin's projections, Sb's valence shell holds 1.47 s and 4.14 p electrons, of which the p orbital along the axis of Vzz holds 1.39 electrons, and the two across it 1.38 each on average. These counts move charge from anions to cations, so they compare only between sites with like neighbours, and to about 0.03 electron. In our tests an imbalance of under 0.2 electron followed the gradient poorly. In a few test crystals an s electron was worth about −19 mm/s of shift, and a p electron +1."]}, "run_times": {"this_property": ["r²SCAN+rVV10 single point with electric field gradients (7 atoms, 243 k-points): 11 s on 4 vCPUs (AMD EPYC).", "r²SCAN+rVV10 single point (7 atoms, 243 k-points): 12 s on 4 vCPUs (AMD EPYC).", "Together these used 92 vCPU-seconds."]}}